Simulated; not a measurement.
{"material": "amorphous SiO₂/largely crystalline HfO₂ with an oxide layer of 75% Sm and 25% Al", "family": "dipole layers between amorphous silica and largely crystalline hafnia", "design": {"dopant": "Sm", "codopant": "Al", "share": 25}, "added_cations_1e14_per_cm2": {"Al": 1.81, "Sm": 5.44}, "method": "Learned potentials made this structure. NEP89 quenched the two films, and PET-MAD relaxed them, and then, with every mass set to 25 u, melted the middle of the stack at 5000 K, held it at 3200 K for 4.5 ps, cooled it to 1400 K in 9 ps and then to 100 K, and relaxed it. r²SCAN in our DFT code at 500 eV (PAW, Γ point, dipole correction) then relaxed it for up to 12 steps, towards 0.12 eV/Å. Atoms tagged 0 stayed where the potentials put them, and those tagged 2 moved as one body. The undoped stacks' and crystalline oxides' values were calculated beforehand in our DFT code, with the same PAW files. A threshold shift is the vacuum step of a blank, which is the same stack with a layer of HfO₂, less this stack's. The learned potential is poor for open 4f shells, so it melted Y in place of Sm, and only the DFT relaxation tells the two apart. There Sm is trivalent, with its 4f electrons held in the core, so their levels are left out of the gap.", "check_against_measurements": "This method missed its check: for six elements, differences between mean shifts were 0.32 V off, where 0.25 was allowed and predicting no change gives 0.44. That supports a large change's direction, and not its size. The other quantities are unchecked. Measured with Al alone, in other stacks: +40 mV for each 10¹⁴/cm² (Suarez-Segovia et al., IEEE Electron Device Letters), and +0.12 V for 0.56 nm of its oxide (Zheng et al., IEEE Transactions on Electron Devices, 2022). No measured shift was compared for Sm.", "limits": "There is no silicon channel, gate metal or fixed charge, and the layer was put at the interface by hand. The potentials have no explicit long-range electrostatics. PET-MAD's energies favour large dipoles more than r²SCAN's do, so it probably exaggerates differences between layers. The slab's free faces can set its gap. The melt's height is fixed by an assumed volume for each oxide, which the added thickness mostly repeats.", "note": "This is one small glass. Its step scatters from glass to glass by 0.6 to 1.2 V, depending on the layer, so only the mean of many is a prediction. A state's shares are as our DFT code divides it among the atoms, and another division would give other shares.", "caution": "Some of these results are doubtful; see the notes after them.", "zero_of_the_shifts": "The blank only adds HfO₂ to HfO₂, which should shift nothing, yet its vacuum step lies 0.26 ± 0.05 V from that of the stack with no layer, for an unknown cause. So the zero of these shifts is unsure by about that much, and those from the blank were mostly more negative than the measured ones.", "threshold_shift_of_all_cells_V": {"mean": -0.41, "standard_error": 0.08, "cells": 128, "mean_from_the_stack_with_no_layer": -0.145}, "r2SCAN": {"vacuum_step_hafnia_less_silica_eV": -1.85, "slab_gap_eV": 3.884, "highest_filled_state_shares": {"O": 0.95, "Si": 0.03, "Hf": 0.0, "Sm": 0.02, "Al": 0.0}, "lowest_empty_state_shares": {"O": 0.39, "Si": 0.0, "Hf": 0.6, "Sm": 0.0, "Al": 0.0}, "threshold_shift_V": 0.279, "largest_force_left_eV_per_angstrom": 0.12, "dopants": {"Al": {"effective_coordination_number": 4.25, "oxygen_bond_angstrom": 1.821, "share_of_its_oxygens_on_Si": 0.56, "share_of_its_oxygens_on_Hf": 0.22}, "Sm": {"effective_coordination_number": 5.19, "oxygen_bond_angstrom": 2.336, "share_of_its_oxygens_on_Si": 0.59, "share_of_its_oxygens_on_Hf": 0.41}}, "Si_O_Si_bridges": 41, "oxygens_on_one_Si": 15, "O_O_bonds": 0}, "structure_from_the_learned_potentials": {"cell_angstrom": [10.5, 10.5, 29.0], "elements": "O Si Si O O Si Si O O Si O O O O O O Si Si O O O O O Si O O O O O Si O O Si Si Si O O O O O Si O Si O O Si O Si O O O O O O Si Si Si O Si O Si O O O O O Si Si Si O O O O O O O Hf O O Hf Hf O Hf O Hf O O Hf O O O Hf O O Hf O Hf O O Hf O O O O Hf O O O Hf Hf O O O Hf O Hf O Hf O O O Hf O Hf O Hf O O O Hf O O Hf O O Hf O Hf O O O Hf O O O Sm Sm Al O O Sm Sm Al O O O O O O O Sm Sm O O", "tags": "01110110100100100000110011110000010110001101001101000110001101001101100012212112121121211212222111121122221221122221211121122112121112212211212211111111111111111111", "positions_angstrom": [[3.617, 1.126, 7.42], [0.272, 0.873, 11.689], [7.777, 0.789, 11.812], [7.894, 0.906, 10.206], [2.63, 7.328, 5.594], [9.167, 7.246, 12.487], [3.006, 1.506, 11.541], [6.095, 4.151, 5.83], [6.194, 6.299, 15.392], [1.507, 3.139, 6.216], [9.418, 0.23, 6.047], [3.527, 2.093, 16.564], [2.141, 4.634, 5.977], [0.182, 6.115, 6.039], [6.03, 2.932, 10.237], [10.441, 2.784, 5.884], [6.279, 2.517, 6.021], [1.749, 6.162, 6.37], [7.219, 9.412, 6.899], [8.988, 1.961, 7.97], [3.492, 8.852, 10.085], [1.468, 1.955, 12.035], [2.459, 2.173, 5.32], [8.832, 9.543, 7.0], [5.953, 4.449, 12.45], [5.321, 8.409, 13.797], [9.289, 1.005, 12.426], [3.326, 0.022, 12.005], [9.32, 8.074, 6.604], [2.61, 7.685, 8.689], [4.846, 8.746, 6.36], [6.202, 2.205, 7.62], [6.778, 5.261, 6.821], [7.399, 7.151, 16.188], [9.443, 6.507, 6.975], [10.472, 1.116, 10.105], [6.814, 1.949, 12.512], [1.699, 2.822, 7.811], [9.465, 6.393, 8.607], [7.808, 2.2, 5.569], [3.478, 0.819, 15.458], [4.874, 0.833, 14.723], [3.26, 8.761, 6.137], [9.438, 7.641, 10.939], [5.09, 1.649, 5.304], [9.194, 1.832, 6.345], [2.939, 1.633, 9.917], [6.32, 8.481, 12.59], [9.324, 9.931, 8.499], [9.254, 5.623, 12.684], [3.969, 6.852, 9.003], [2.619, 8.9, 7.615], [6.53, 4.688, 8.321], [0.838, 9.9, 12.067], [5.68, 3.018, 11.815], [3.077, 2.262, 8.447], [6.088, 8.315, 7.266], [6.265, 6.781, 6.776], [10.483, 6.851, 9.892], [1.271, 7.976, 9.78], [3.602, 1.123, 5.789], [4.15, 2.533, 12.107], [8.343, 5.433, 6.476], [1.749, 6.509, 7.977], [7.863, 8.649, 15.885], [8.604, 6.098, 15.764], [5.746, 3.326, 8.698], [9.17, 0.887, 9.183], [4.822, 7.928, 9.916], [5.972, 8.356, 8.899], [3.092, 10.142, 5.287], [4.138, 3.494, 8.547], [2.171, 1.194, 14.584], [0.14, 7.83, 21.69], [0.189, 9.581, 23.645], [6.726, 9.514, 19.992], [1.555, 9.579, 22.17], [6.389, 4.112, 17.855], [0.452, 4.437, 14.631], [6.804, 2.572, 22.188], [0.357, 7.638, 19.425], [5.392, 0.827, 21.7], [7.921, 2.537, 18.408], [9.302, 2.741, 19.955], [9.395, 4.323, 23.28], [4.285, 2.44, 19.446], [8.247, 9.577, 23.71], [10.246, 4.568, 19.667], [1.633, 4.161, 17.047], [7.915, 4.322, 21.902], [6.496, 5.973, 20.098], [6.803, 6.073, 22.188], [2.99, 9.577, 23.704], [8.249, 6.076, 23.71], [1.554, 2.578, 22.167], [3.974, 10.23, 18.82], [7.53, 7.647, 19.473], [3.635, 4.849, 18.709], [9.115, 0.793, 18.392], [6.807, 9.574, 22.184], [1.009, 9.646, 19.833], [6.69, 2.597, 20.028], [5.433, 2.572, 23.661], [5.388, 4.322, 21.702], [1.553, 6.079, 22.17], [2.67, 7.829, 21.886], [1.273, 5.907, 20.088], [7.918, 7.824, 21.897], [9.394, 7.825, 23.28], [5.35, 4.313, 19.591], [9.335, 3.914, 17.744], [5.389, 7.818, 21.701], [8.248, 2.572, 23.714], [9.396, 0.826, 23.279], [5.434, 6.071, 23.661], [2.318, 9.724, 17.894], [0.138, 4.328, 21.688], [5.519, 0.688, 19.438], [7.601, 7.473, 12.948], [6.868, 7.111, 17.711], [0.191, 2.578, 23.646], [2.721, 2.832, 18.29], [6.527, 1.194, 17.726], [4.137, 4.326, 23.282], [5.433, 9.575, 23.651], [2.546, 6.075, 17.337], [2.29, 7.789, 18.451], [2.672, 0.827, 21.884], [0.424, 6.294, 17.676], [4.137, 7.825, 23.282], [4.036, 5.041, 16.055], [2.358, 7.127, 15.638], [0.14, 1.126, 19.615], [2.668, 4.331, 21.886], [0.19, 6.076, 23.646], [9.146, 9.879, 16.858], [0.143, 0.832, 21.688], [4.138, 0.825, 23.281], [9.17, 8.539, 18.63], [1.347, 2.852, 19.922], [7.92, 0.825, 21.893], [10.182, 5.028, 16.339], [2.991, 2.578, 23.697], [2.991, 6.08, 23.701], [9.181, 6.263, 19.812], [1.086, 5.813, 12.754], [1.367, 9.14, 14.395], [2.388, 9.088, 11.489], [7.071, 9.891, 12.24], [5.584, 7.734, 11.318], [2.433, 3.483, 14.856], [6.769, 1.491, 15.172], [5.757, 4.694, 16.287], [0.668, 5.64, 10.677], [1.517, 1.125, 18.113], [0.519, 9.417, 16.53], [3.143, 9.838, 16.069], [2.458, 7.858, 12.822], [2.939, 4.989, 13.435], [6.702, 3.646, 15.226], [3.994, 6.723, 14.246], [7.455, 5.158, 13.734], [8.713, 0.867, 15.702], [10.292, 7.769, 13.535]]}, "structure_after_r2SCAN": {"cell_angstrom": [10.5, 10.5, 29.0], "elements": "O Si Si O O Si Si O O Si O O O O O O Si Si O O O O O Si O O O O O Si O O Si Si Si O O O O O Si O Si O O Si O Si O O O O O O Si Si Si O Si O Si O O O O O Si Si Si O O O O O O O Hf O O Hf Hf O Hf O Hf O O Hf O O O Hf O O Hf O Hf O O Hf O O O O Hf O O O Hf Hf O O O Hf O Hf O Hf O O O Hf O Hf O Hf O O O Hf O O Hf O O Hf O Hf O O O Hf O O O Sm Sm Al O O Sm Sm Al O O O O O O O Sm Sm O O", "tags": "01110110100100100000110011110000010110001101001101000110001101001101100012212112121121211212222111121122221221122221211121122112121112212211212211111111111111111111", "positions_angstrom": [[3.617, 1.126, 7.42], [0.215, 0.764, 11.698], [7.734, 0.776, 11.793], [7.846, 0.829, 10.192], [2.63, 7.328, 5.594], [9.05, 7.088, 12.387], [2.957, 1.333, 11.49], [6.095, 4.151, 5.83], [6.181, 5.73, 15.163], [1.507, 3.139, 6.216], [9.418, 0.23, 6.047], [3.306, 1.664, 16.459], [2.141, 4.634, 5.977], [0.182, 6.115, 6.039], [5.993, 2.957, 10.25], [10.441, 2.784, 5.884], [6.279, 2.517, 6.021], [1.749, 6.162, 6.37], [7.219, 9.412, 6.899], [8.988, 1.961, 7.97], [3.444, 8.867, 9.98], [1.447, 1.818, 12.107], [2.459, 2.173, 5.32], [8.832, 9.543, 7.0], [5.715, 4.398, 12.536], [5.299, 8.26, 13.865], [9.233, 0.973, 12.432], [3.185, -0.163, 11.924], [9.32, 8.074, 6.604], [2.61, 7.685, 8.689], [4.846, 8.746, 6.36], [6.202, 2.205, 7.62], [6.778, 5.261, 6.821], [7.279, 6.654, 16.017], [9.443, 6.507, 6.975], [10.422, 1.134, 10.137], [6.846, 2.034, 12.452], [1.699, 2.822, 7.811], [9.465, 6.393, 8.607], [7.808, 2.2, 5.569], [3.289, 0.386, 15.406], [4.577, 0.593, 14.529], [3.26, 8.761, 6.137], [9.459, 7.575, 10.899], [5.09, 1.649, 5.304], [9.194, 1.832, 6.345], [2.881, 1.596, 9.897], [6.254, 8.438, 12.634], [9.324, 9.931, 8.499], [9.097, 5.461, 12.398], [3.969, 6.852, 9.003], [2.619, 8.9, 7.615], [6.53, 4.688, 8.321], [0.701, 9.755, 11.964], [5.563, 2.984, 11.803], [3.077, 2.262, 8.447], [6.088, 8.315, 7.266], [6.265, 6.781, 6.776], [10.486, 6.804, 9.848], [1.273, 7.954, 9.8], [3.602, 1.123, 5.789], [4.132, 2.299, 12.096], [8.343, 5.433, 6.476], [1.749, 6.509, 7.977], [7.703, 8.17, 15.743], [8.538, 5.649, 15.645], [5.746, 3.326, 8.698], [9.15, 0.881, 9.178], [4.789, 7.964, 9.887], [5.972, 8.356, 8.899], [3.092, 10.142, 5.287], [4.138, 3.494, 8.547], [1.908, 0.595, 14.571], [-0.083, 7.307, 21.522], [-0.034, 9.058, 23.477], [6.545, 8.996, 19.841], [1.331, 9.056, 22.002], [6.238, 3.611, 17.715], [0.113, 3.965, 14.406], [6.58, 2.049, 22.021], [0.193, 7.105, 19.206], [5.169, 0.304, 21.532], [7.727, 2.009, 18.223], [9.082, 2.208, 19.793], [9.172, 3.8, 23.113], [4.083, 1.943, 19.27], [8.024, 9.054, 23.543], [10.014, 4.036, 19.534], [1.492, 3.715, 16.796], [7.692, 3.799, 21.734], [6.291, 5.46, 19.934], [6.58, 5.55, 22.02], [2.767, 9.054, 23.537], [8.026, 5.554, 23.542], [1.331, 2.055, 22.0], [3.807, 9.695, 18.811], [7.337, 7.12, 19.305], [3.46, 4.361, 18.518], [8.941, 0.263, 18.241], [6.583, 9.051, 22.016], [0.832, 9.115, 19.682], [6.497, 2.075, 19.857], [5.21, 2.05, 23.493], [5.165, 3.799, 21.534], [1.33, 5.556, 22.002], [2.446, 7.306, 21.718], [1.046, 5.375, 19.922], [7.695, 7.301, 21.729], [9.17, 7.302, 23.112], [5.159, 3.8, 19.412], [9.185, 3.388, 17.59], [5.166, 7.295, 21.534], [8.025, 2.049, 23.546], [9.172, 0.303, 23.111], [5.211, 5.548, 23.493], [2.19, 9.213, 17.835], [-0.085, 3.805, 21.521], [5.36, 0.175, 19.301], [7.545, 7.464, 12.818], [6.699, 6.593, 17.523], [-0.033, 2.055, 23.478], [2.52, 2.39, 18.154], [6.358, 0.64, 17.569], [3.913, 3.803, 23.115], [5.21, 9.052, 23.484], [2.449, 5.613, 17.083], [2.185, 7.252, 18.298], [2.449, 0.304, 21.716], [0.308, 5.855, 17.451], [3.914, 7.302, 23.115], [3.974, 4.579, 15.862], [2.327, 6.666, 15.391], [-0.045, 0.608, 19.448], [2.444, 3.808, 21.719], [-0.034, 5.554, 23.479], [9.039, 9.336, 16.738], [-0.08, 0.309, 21.521], [3.915, 0.302, 23.113], [8.982, 8.021, 18.497], [1.121, 2.369, 19.762], [7.697, 0.302, 21.726], [10.068, 4.502, 16.223], [2.768, 2.055, 23.529], [2.768, 5.557, 23.534], [8.977, 5.744, 19.607], [0.98, 5.592, 12.618], [1.334, 8.776, 14.342], [2.225, 8.911, 11.342], [6.933, 9.983, 12.427], [5.48, 7.816, 11.325], [2.199, 2.961, 14.555], [6.677, 0.797, 14.882], [5.659, 4.134, 16.108], [0.681, 5.528, 10.485], [1.376, 0.624, 18.01], [0.426, 8.864, 16.542], [3.12, 9.407, 16.063], [2.394, 7.598, 12.592], [2.802, 4.556, 13.213], [6.664, 3.006, 15.193], [4.092, 6.243, 13.947], [7.641, 4.459, 13.659], [8.716, 0.33, 15.578], [10.156, 7.497, 13.496]]}, "notes_on_the_results": {"known_limit": "Where our DFT code holds a lanthanide's 4f shell in the core, it uses pslibrary's PAW files with an added f projector. That projector was set by agreement with VASP, so a repeat in VASP isn't wholly independent. "}, "run_times": ["melt and quench of 2 cells with the learned potential PET-MAD, 64 runs (164 atoms): 2,030 to 4,439 s each on 4 vCPUs (AMD EPYC, Intel Xeon).", "r²SCAN relaxation in our DFT code, 128 runs (164 atoms): 111 to 1,265 s each on 16 vCPUs (AMD EPYC, Intel Xeon).", "HSE06 single point in our DFT code, 4 runs (164 atoms): 467 to 897 s each on 16 vCPUs (AMD EPYC, Intel Xeon)."]}